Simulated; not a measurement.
{"formula": "CrSO4·5H2O", "space_group": "P-1", "property": "band gap and magnetic moments under pressure", "method": {"name": "r²SCAN+U+rVV10 (U = 1 eV on Cr), from cells of slightly less and more volume with the shape and atoms relaxed, at 0 K", "program": "dft", "known_error": "In our tests of r²SCAN on nine mostly stiff crystals without moments, the gap's dE/d ln V was on average 1.0 eV from the measured one and its dE/dP 7 meV per GPa, though a soft crystal's error per GPa can be many times that, and those tests say nothing of a magnet's slopes."}, "notes": ["Its molecules, chains or layers are only weakly bound to one another, so the modulus, and any slope per GPa, is rough.", "The remaining notes are on the crystal's structure and ground state.", "In our tests on oxides, the gap in r²SCAN with a U missed measured ones by 0.5 eV on average, and was about as often too wide as too narrow.", "r²SCAN+U+rVV10 can choose the wrong magnetic order, or give one to a crystal that really has none."], "caution": "Some of these results are doubtful; see the notes after them.", "values": {"gap_slope_with_pressure_meV_per_GPa": null, "gap_slope_with_log_volume_eV": null, "least_direct_gap_slope_with_log_volume_eV": null, "log_moment_slope_with_log_volume": 0.01, "hydrostatic_bulk_modulus_GPa": 31.8}, "structure": {"cell": {"a": 6.025, "b": 6.084, "c": 10.613, "alpha": 77.09, "beta": 82.73, "gamma": 72.21}, "sites": [["Cr", "1a", 0, 0, 0], ["Cr", "1g", 0, 0.5, 0.5], ["H", "2i", 0.0968, 0.1746, 0.7076], ["H", "2i", 0.117, 0.3173, 0.1008], ["H", "2i", 0.1608, 0.6291, 0.8777], ["H", "2i", 0.2285, 0.7966, 0.5145], ["H", "2i", 0.2484, 0.6147, 0.6481], ["H", "2i", 0.2905, 0.9039, 0.3051], ["H", "2i", 0.3264, 0.1016, 0.3668], ["H", "2i", 0.3419, 0.1599, 0.6286], ["H", "2i", 0.3528, 0.1791, 0.8707], ["H", "2i", 0.4368, 0.895, 0.8898], ["S", "2i", 0.3777, 0.5123, 0.2152], ["O", "2i", 0.0175, 0.7351, 0.9102], ["O", "2i", 0.146, 0.6983, 0.5776], ["O", "2i", 0.1713, 0.1988, 0.621], ["O", "2i", 0.2048, 0.7479, 0.1895], ["O", "2i", 0.305, 0.0342, 0.9], ["O", "2i", 0.3371, 0.3909, 0.3494], ["O", "2i", 0.3641, 0.3702, 0.1216], ["O", "2i", 0.3631, 0.9302, 0.3754], ["O", "2i", 0.3834, 0.4547, 0.7989]], "relaxed_in": "r²SCAN+U+rVV10 (U = 1 eV on Cr)", "starting_structure": "a calculated one from the Materials Project"}, "ground_state": {"method": "r²SCAN+U+rVV10", "program": "dft", "energy_above_hull_meV_per_atom": 45, "band_gap_eV": 2.4, "magnetic_order": "ferromagnetic", "kind_of_order_is_decided_in_this_method": false}, "notes_on_the_results": {"notes": ["With 2% less and more volume (steps of 0.02 in ln V), and the shape and atoms relaxed, in the same magnetic order, the pressure changes by +0.67 and −0.60 GPa, which is a bulk modulus of 31.8 GPa. Each 1% of volume changes a by 0.05%, b by 0.19% and c by 0.73%, and the angles too.", "The r²SCAN+U+rVV10 gap changes by +21 meV when squeezed and by −13 meV when stretched. Those make no single slope. The squeezed side alone gives a dE/d ln V of −1.07 eV and the stretched side −0.63, and neither counts as a result.", "The least direct gap changes by +21 meV when squeezed and by −13 meV when stretched. Those make no single slope. The squeezed side alone gives a dE/d ln V of −1.07 eV and the stretched side −0.63, and neither counts as a result.", "The integral of the spin density's size, which is 0.20 μB per atom, changes by −0.01% when squeezed and by +0.01% when stretched, so d ln m/d ln V is 0.01. The net moment doesn't change.", "The remaining notes are on the crystal's structure and ground state.", "The magnetic order is undecided, since the lowest states are too close to rank with confidence."]}, "run_times": {"this_property": ["r²SCAN+U+rVV10 relaxation in a fixed cell, 11 runs (42 atoms, 108 k-points, spin-polarised): from 46 s (4 steps) to 2.1 min (6 steps) on 16 vCPUs (AMD EPYC), summing to 15 min.", "r²SCAN+U+rVV10 single point with band energies, 3 runs (42 atoms, 108 k-points, spin-polarised): from 42 s (bands at 62 k-points) to 43 s (bands at 55 k-points) on 16 vCPUs (AMD EPYC), summing to 2.1 min.", "Together these used 4.7 vCPU-hours."]}}